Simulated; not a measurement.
{"formula": "MgNiAl3", "space_group": "Pnma", "property": "orbital make-up of the electronic states", "method": {"name": "r²SCAN, with Löwdin's projections of the states", "program": "our DFT code", "known_error": "In our tests on 61 crystals, our DFT code and VASP agreed within 0.05 eV on a centre and 1 point on a share nine times in ten, but another choice of orbitals often changes a share by 10 to 60% of itself, and typically moves a centre by 0.1 eV, or by 0.3 for an early metal's d and 0.7 for a metal's p."}, "notes": ["Our DFT code projects the states on free atoms' orbitals, made orthogonal by Löwdin's method, and our own script averages over energy, so counts and shares are approximate.", "A shell's centre is the mean energy of the middle 80% of its filled states, over all its element's atoms, and its marks are the means around their 10% and 90% points. Its count includes its share of the bonds, so a formally empty shell has one too.", "Energies are from the Fermi level, and states are counted down to −12 eV, or −17 for Al 3p. A shell may have gaps between its marks, so its centre is a mean and needn't be a level. Weight in a distant band can pull a mark far out, and the centre too.", "Densities of states are of both spins, and are converged to about 5%, except beside narrow peaks and in dips. Those at the Fermi level are averaged over about 0.1 eV, so beside a steep edge they take in its tail.", "The rest of the states lies in shells that aren't named, such as most elements' outer s, or in no orbital, as between the atoms. Most metals' empty p shells aren't projected on, so their neighbours' counts and shares take in part of that weight."], "values": {"filled_shells": {"Ni 3d": {"electrons_per_atom": 9.0, "centre_eV": -2.57, "lower_mark_eV": -3.7, "upper_mark_eV": -1.3}, "Al 3p": {"electrons_per_atom": 2.5, "centre_eV": -3.71, "lower_mark_eV": -7.8, "upper_mark_eV": -0.7}}, "states_at_the_fermi_level_per_eV_per_atom": 0.28, "mean_states_per_eV_per_atom_in_ranges_from_the_fermi_level": {"−1.5 to 0 eV": 0.45, "−0.3 to 0 eV": 0.26, "0 to 0.3 eV": 0.29, "0 to 1.5 eV": 0.3}, "shares_at_the_fermi_level_percent": {"Al 3p": 55, "Ni 3d": 19, "the rest": 26}, "states_at_the_fermi_level_per_eV_per_atom_of_its_element": {"Ni 3d": 0.26, "Al 3p": 0.26}}, "structure": {"cell": {"a": 8.033, "b": 3.829, "c": 10.537}, "sites": [["Mg", "4c", 0.1708, 0.25, 0.0153], ["Ni", "4c", 0.1408, 0.25, 0.6356], ["Al", "4c", 0.0447, 0.25, 0.4169], ["Al", "4c", 0.3314, 0.25, 0.2796], ["Al", "4c", 0.4156, 0.25, 0.719]], "relaxed_in": "r²SCAN", "starting_structure": "a calculated one from the Alexandria database"}, "ground_state": {"method": "r²SCAN", "program": "our DFT code", "energy_above_hull_meV_per_atom": 35, "magnetic_order": "none"}, "notes_on_the_results": {"notes": ["Within 1.5 eV of the Fermi level the density of states, per eV and atom and averaged over about 0.1 eV, is highest (0.65) at the lower end of that range. Within 1.5 eV of the Fermi level it is lowest (0.26) at −0.15 eV."]}, "run_times": {"this_property": ["Our DFT code, r²SCAN single point with density of states (20 atoms, 180 k-points, 952-point k-mesh for the density of states): 32 s on 16 vCPUs (AMD EPYC)."]}}